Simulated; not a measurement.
{"formula": "TbAgTe2", "space_group": "P-42_1m", "property": "effective masses", "method": {"name": "r²SCAN+rVV10 without spin–orbit coupling or phonons, as the bare bands' conductivity masses, averaged over each edge's carriers at 300 K", "program": "Our DFT code and BoltzTraP2 26.3.1", "known_error": "We have no test with 4f electrons in the core, and in our tests against HSE06 with spin–orbit coupling, r²SCAN's mean masses were 8% off for the electrons of 12 semiconductors and 13% off for the holes of nine, which were mostly too light."}, "notes": ["A carrier's mass is the harmonic mean over directions.", "The distance to the next band is the least at one k-point, among the states within 0.1 eV of the edge.", "Spin–orbit coupling on its heavy atoms can change the masses markedly.", "Real 4f levels, which are left out, can lie within the gap, and then take the place of a band edge.", "Coordinates of k are in the reciprocal axes of the conventional cell.", "The remaining notes are on the crystal's structure and ground state.", "Tb is calculated as trivalent, with its 4f electrons held in the core, so their moment and levels are left out. Its PAW file is pslibrary's, regenerated with an added f projector that was set by agreement with VASP.", "r²SCAN+rVV10 puts Cu's and Ag's filled d levels too high, so such a compound's gap is typically 0.6 to 1.1 eV too narrow, and can close.", "The ground state's values with spin–orbit coupling are our DFT code's without it, plus the changes that VASP finds in r²SCAN, since our DFT code can't add it with our PAW files that hold 4f electrons in the core."], "structure": {"cell": {"a": 7.106, "c": 4.643}, "sites": [["Ag", "2a", 0, 0, 0], ["Tb", "2c", 0, 0.5, 0.1949], ["Te", "4e", 0.2031, 0.7031, 0.7099]], "relaxed_in": "r²SCAN+rVV10", "starting_structure": "a calculated one from the Materials Project"}, "values": {"electron_mass_mₑ": 0.49, "electron_masses_by_direction_mₑ": {"in the ab plane": 0.67, "along c": 0.32}, "electron_density_of_states_mass_mₑ": 0.69, "effective_density_of_conduction_states_at_300_K_per_cm3": 1.4e+19, "conduction_bottom_at": "near k = (0, 0, 0.05)", "distance_to_the_next_conduction_band_eV": 0.07, "hole_mass_mₑ": 0.45, "hole_masses_by_direction_mₑ": {"in the ab plane": 0.51, "along c": 0.36}, "hole_density_of_states_mass_mₑ": 0.44, "effective_density_of_valence_states_at_300_K_per_cm3": 7.3e+18, "valence_top_at": "Γ", "distance_to_the_next_valence_band_eV": 0.13}, "ground_state": {"method": "r²SCAN+rVV10", "program": "our DFT code", "energy_above_hull_meV_per_atom": 0, "magnetic_order_without_4f_moments": "none"}, "run_times": {"this_property": ["Our DFT code, r²SCAN+rVV10 single point with band energies, 2 runs (8 atoms, 48 k-points): 9 s (bands at 1 k-point) and 16 s (bands at 36 k-points) on 4 vCPUs (AMD EPYC).", "Our DFT code, r²SCAN+rVV10 single point with band energies, 5 runs (8 atoms, 48 k-points): from 12 s (bands at 149 k-points) to 15 s (bands at 320 k-points) on 16 vCPUs (AMD EPYC), summing to 69 s.", "BoltzTraP2, band interpolation and Boltzmann transport (8 atoms, 6 bands, 519 irreducible k-points): 14 s on 4 vCPUs (AMD EPYC).", "Together these used 21 vCPU-minutes."]}}